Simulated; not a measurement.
{"formula": "Sc2Co3Al9", "space_group": "Cmcm", "property": "electric field gradients and quadrupole couplings", "method": {"name": "r²SCAN", "program": "dft", "known_error": "In our tests on 74 crystals, 83 quadrupole couplings of various elements lay typically 10% from the measured ones, and within 25% four times in five, though small ones can be far off."}, "notes": ["The gradients are for atoms at rest. Vzz is the tensor's principal value of largest size. A coupling is the size of eQVzz/h, for the isotope's tabulated quadrupole moment Q (Stone, IAEA, INDC(NDS)-0833, 2021). A site's number counts its element's sites in the structure's order."], "caution": "Some of these results are doubtful; see the notes after them.", "structure": {"cell": {"a": 12.474, "b": 7.299, "c": 9.001}, "sites": [["Sc", "8g", 0.1598, 0.1668, 0.25], ["Co", "4a", 0, 0, 0], ["Co", "8e", 0.3284, 0, 0], ["Al", "4c", 0, 0.8812, 0.25], ["Al", "8f", 0, 0.3295, 0.0443], ["Al", "8g", 0.1106, 0.5492, 0.25], ["Al", "16h", 0.1703, 0.165, 0.5735]], "relaxed_in": "r²SCAN", "starting_structure": "a calculated one from the Materials Project"}, "values": {"sites": {"Sc": {"Vzz_1e21_V_per_m2": 0.53, "asymmetry": 0.9, "isotope": "45Sc", "quadrupole_coupling_size_MHz": 2.8, "highest_NQR_line_MHz": 0.548}, "Co1": {"Vzz_1e21_V_per_m2": -2.3, "asymmetry": 0.15, "isotope": "59Co", "quadrupole_coupling_size_MHz": 23.4, "highest_NQR_line_MHz": 5.0}, "Co2": {"Vzz_1e21_V_per_m2": -1.47, "asymmetry": 0.53, "isotope": "59Co", "quadrupole_coupling_size_MHz": 15.0, "highest_NQR_line_MHz": 3.11}, "Al1": {"Vzz_1e21_V_per_m2": -2.04, "asymmetry": 0.21, "Vzz_axis": "along c", "isotope": "27Al", "quadrupole_coupling_size_MHz": 7.24, "highest_NQR_line_MHz": 2.15}, "Al2": {"Vzz_1e21_V_per_m2": 3.65, "asymmetry": 0.02, "Vzz_axis": "along c", "isotope": "27Al", "quadrupole_coupling_size_MHz": 12.9, "highest_NQR_line_MHz": 3.88}, "Al3": {"Vzz_1e21_V_per_m2": -2.35, "asymmetry": 0.3, "Vzz_axis": "along c", "isotope": "27Al", "quadrupole_coupling_size_MHz": 8.34, "highest_NQR_line_MHz": 2.46}, "Al4": {"Vzz_1e21_V_per_m2": 1.8, "asymmetry": 0.07, "Vzz_axis": "along c", "isotope": "27Al", "quadrupole_coupling_size_MHz": 6.37, "highest_NQR_line_MHz": 1.91}}}, "ground_state": {"method": "r²SCAN", "program": "dft", "energy_above_hull_meV_per_atom": 0, "magnetic_order": "none"}, "notes_on_the_results": {"notes": ["By Löwdin's projections, Al1's p orbital along the axis of Vzz holds 0.82 electrons, and the two across it 0.76 each on average; Al2's p orbital along the axis of Vzz holds 0.65 electrons, and the two across it 0.82 each on average; Al3's p orbital along the axis of Vzz holds 0.81 electrons, and the two across it 0.73 each on average. These counts move charge from anions to cations, so they compare only between sites with like neighbours, and to about 0.03 electron. In our tests an imbalance of under 0.2 electron followed the gradient poorly.", "At Sc, Co1 and Co2, a coarser mesh of k-points may change the gradient by up to a quarter, or by 0.04 × 10²¹ V/m² where it is small.", "Where the asymmetry is near 1, Vzz's sign and axis say little."]}, "run_times": {"this_property": ["r²SCAN single point with electric field gradients, 2 runs (28 atoms): 15 s (144 k-points) and 20 s (240 k-points) on 16 vCPUs (AMD EPYC).", "r²SCAN single point (28 atoms, 240 k-points): 24 s on 16 vCPUs (AMD EPYC).", "Together these used 16 vCPU-minutes."]}}